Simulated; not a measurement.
{"material": "amorphous Al₄₇B₃₄Si₁₉ oxynitride with 5% N", "nominal_atomic_percent": {"Al": 18.39, "B": 13.3, "N": 3.04, "O": 57.83, "Si": 7.43}, "how_its_cells_were_made": "The learned potential PET-MAD-S 1.6 cooled 6 melts of about 98 atoms (starting temperature 3200 to 4300 K) at 89 to 120 K/ps, with its pressure corrected to DFT's, to 45% of their starting temperature, and then to 300 K in a few ps. VASP, in r²SCAN+rVV10 without spin, then relaxed each glass's atoms and volume at 0 K. Springs kept the hot anions from pairing. So fast a quench leaves more disorder than a real glass has, and the composition may really crystallise or unmix.", "cell": "Number 3 of 6. One cell's values scatter about the glass's.", "atoms_in_the_cell": {"Al": 18, "B": 13, "N": 3, "O": 56, "Si": 7}, "structure": {"method": "A learned potential's quench, last relaxed in r²SCAN+rVV10 by our DFT code.", "cubic_cell_side_angstrom": 10.339, "positions_angstrom": {"Al": [[4.47, 9.62, 0.4], [4.4, 6.37, 1.32], [0.54, 0.41, 2.6], [8.37, 1.28, 3.66], [7.7, 5.39, 8.65], [0.71, 3.42, 3.3], [2.61, 4.3, 1.47], [1.39, 6.7, 10.21], [5.33, 3.71, 10.15], [9.26, 2.55, 7.68], [3.19, 1.55, 3.25], [7.84, 2.71, 1.49], [6.62, 7.95, 10.14], [0.9, 0.61, 7.8], [9.65, 5.33, 1.72], [2.52, 3.21, 8.75], [6.65, 8.0, 7.13], [3.99, 3.23, 5.9]], "B": [[8.31, 4.01, 4.0], [6.38, 3.14, 7.64], [2.19, 7.19, 7.37], [1.32, 3.53, 6.14], [10.06, 8.27, 1.81], [3.82, 0.69, 8.45], [10.16, 1.66, 0.05], [10.28, 4.62, 9.43], [5.47, 1.51, 1.57], [2.31, 9.2, 4.03], [4.12, 5.37, 3.89], [7.0, 5.61, 1.0], [7.14, 9.92, 1.67]], "N": [[0.61, 8.15, 0.73], [2.17, 0.03, 3.24], [3.41, 9.17, 4.99]], "O": [[9.22, 7.12, 2.22], [3.33, 6.89, 6.65], [4.13, 0.18, 7.22], [1.03, 9.6, 8.85], [9.58, 0.83, 7.02], [6.21, 2.42, 0.72], [1.13, 4.0, 9.37], [5.64, 5.2, 0.66], [6.77, 6.48, 2.15], [4.64, 2.03, 2.42], [10.0, 6.45, 5.48], [7.86, 0.57, 5.08], [9.82, 9.37, 2.54], [7.85, 9.2, 7.15], [5.15, 2.93, 7.16], [7.79, 0.87, 2.04], [1.41, 8.1, 4.09], [5.63, 0.12, 1.5], [2.79, 9.6, 0.55], [5.91, 7.81, 8.62], [5.63, 7.87, 5.8], [9.4, 2.54, 0.72], [2.8, 6.01, 0.68], [7.16, 9.02, 2.81], [1.71, 0.57, 6.27], [3.59, 3.57, 10.16], [7.97, 4.56, 1.25], [4.41, 4.49, 4.84], [7.76, 6.33, 7.09], [4.65, 0.47, 9.47], [9.73, 9.13, 5.36], [4.05, 6.74, 4.07], [3.7, 1.66, 5.02], [9.44, 4.47, 3.38], [0.15, 3.3, 6.71], [0.96, 4.73, 2.03], [1.54, 3.7, 4.82], [7.66, 2.95, 3.39], [6.38, 4.13, 8.74], [2.18, 2.74, 2.42], [7.51, 6.37, 10.14], [2.53, 3.57, 6.95], [10.09, 1.78, 3.39], [9.14, 4.3, 8.69], [2.62, 1.45, 8.61], [0.56, 0.66, 0.74], [7.76, 7.09, 4.49], [7.94, 4.58, 5.18], [5.02, 7.94, 0.75], [10.18, 5.7, 10.3], [7.55, 2.6, 7.35], [10.27, 1.74, 9.04], [7.49, 9.28, 0.47], [1.97, 6.72, 8.6], [1.24, 7.98, 6.77], [3.95, 5.03, 2.55]], "Si": [[0.44, 7.91, 5.39], [8.42, 6.1, 5.57], [1.29, 9.55, 0.06], [7.7, 7.54, 2.96], [4.11, 7.67, 5.43], [8.7, 10.09, 6.17], [3.22, 0.27, 5.88]]}}, "density": {"method": "The volume that VASP's r²SCAN+rVV10 gave after the learned potential's quench.", "known_error": "It was 4% from the measured density (root mean square) in 45 oxide glasses and dense films.", "g_per_cm3": 2.65}, "thermal_conductivity": {"method": "Calculated by the harmonic theory of Allen and Feldman, in r²SCAN+rVV10 without spin, by our plane-wave PAW DFT code. That relaxed the cell's atoms again at its volume, to 0.003 eV/Å, and found its force constants by perturbation theory, at 500 eV and Γ. They were interpolated to 4×4×4 wavevectors, with the long-ranged forces of the Born charges. A mode's diffusivity sums its couplings to the others by the heat flux, and we gave that sum's delta function a Gaussian's standard deviation of 1.7 meV, which is four spacings of the lower half of the modes. The modes have Bose–Einstein statistics, and the structure is frozen at every temperature. Anharmonicity, the long free paths of sound waves, any electrons' heat and a film's interfaces are left out.", "known_error": "It usually reads low, and it failed its check on films. For about 55 bulk oxide glasses at room temperature, it gave a median 0.8 of the measured value, and 0.65 to 1.1 for eight in ten. About a quarter of those were measured as diffusivities, which we multiplied by our own heat capacities. For 19 oxide and nitride films the median was 0.8 too, but that range was 0.5 to 1.6, and it predicted the changes between one laboratory's films no better than assuming none. In–Zn and In–Ga–Zn oxides read 0.45 to 0.75, and no oxide of Hf or Zr could be checked. Other temperatures are nearly unchecked, and the cold values can be much lower still, as Si₃N₄'s was at 100 K.", "at_300_k_w_per_m_k": 1.05, "along_x_y_and_z_at_300_k_w_per_m_k": [1.03, 1.08, 1.03], "by_temperature_w_per_m_k": {"100 K": 0.455, "150 K": 0.676, "200 K": 0.839, "250 K": 0.959, "300 K": 1.05, "400 K": 1.17, "500 K": 1.24, "600 K": 1.29}}, "dielectric_response": {"method": "Perturbation theory in r²SCAN+rVV10 by our DFT code, on a shifted 2×2×2 mesh, with the ions' part from the harmonic modes at Γ. One soft mode can dominate that part in a cell.", "known_error": "These weren't themselves checked against measurements. In 356 oxide cells both constants were a median 2% above those of a method in VASP, whose static constant erred by about 25% against measured oxides. That one was 1.6 to 1.8 times too high for five of nine films with much La or Zr, and only 0.4 to 0.6 of the four highest measured constants, those of Nb₂O₅, SrTa₂O₆, LaLuO₃ and a bismuth borate.", "electronic_dielectric_constant": 2.58, "static_dielectric_constant": 6.03, "mean_born_charges_e": {"Al": 2.81, "B": 2.22, "N": -1.98, "O": -1.71, "Si": 3.22}}, "run_times": ["r²SCAN+rVV10 relaxation, perturbation theory with a field and Allen–Feldman sums in our DFT code (97 atoms): 368 s on 16 vCPUs (AMD EPYC)."]}